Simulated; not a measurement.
{"material": "amorphous Ge₂₂S₆₅Se₁₃", "nominal_atomic_percent": {"Ge": 22.0, "S": 65.0, "Se": 13.0}, "how_its_cells_were_made": "A learned potential (a NEP) cooled 6 melts of about 100 atoms (starting temperature 1200 K) at 0.7 K/ps, under 0.3 GPa, and another, PET-MAD, annealed them. VASP, in r²SCAN+rVV10 without spin, then relaxed each glass's atoms and volume at 0 K. The melts were cooled under a load, which was chosen to bring six trial glasses near their measured densities. So fast a quench leaves more disorder than a real glass has, and the composition may really crystallise or unmix.", "cell": "Number 6 of 6. One cell's values scatter about the glass's.", "atoms_in_the_cell": {"Ge": 22, "S": 65, "Se": 13}, "structure": {"method": "A learned potential's quench, last relaxed in r²SCAN+rVV10 by our DFT code.", "cubic_cell_side_angstrom": 14.368, "positions_angstrom": {"Ge": [[0.95, 3.22, 6.19], [4.4, 6.77, 5.1], [8.38, 0.99, 11.36], [8.38, 10.93, 4.18], [12.85, 13.39, 9.75], [9.06, 8.03, 2.66], [11.56, 1.89, 11.03], [13.45, 13.25, 2.42], [14.12, 10.23, 10.7], [1.97, 12.76, 4.68], [2.08, 13.74, 1.53], [13.16, 5.13, 4.47], [10.02, 6.53, 0.34], [0.02, 2.11, 9.32], [5.31, 7.68, 7.67], [9.62, 5.51, 5.09], [0.58, 11.68, 7.67], [3.49, 2.29, 8.5], [8.22, 13.99, 5.51], [8.38, 2.55, 5.99], [1.66, 6.78, 3.18], [5.87, 1.34, 9.94]], "S": [[9.71, 7.69, 4.78], [1.89, 3.26, 9.72], [6.73, 7.58, 9.39], [3.55, 14.25, 14.26], [0.22, 0.22, 10.5], [9.61, 3.45, 7.67], [1.41, 11.34, 9.72], [3.44, 7.96, 11.52], [13.79, 6.8, 3.13], [4.05, 0.26, 9.28], [0.81, 5.3, 7.01], [11.27, 13.71, 2.67], [0.67, 9.42, 12.62], [4.23, 8.89, 2.08], [8.57, 10.15, 10.25], [6.65, 9.64, 9.87], [3.65, 9.07, 8.33], [11.64, 9.13, 8.43], [4.25, 10.85, 2.65], [12.86, 3.49, 10.18], [9.57, 5.48, 7.33], [2.99, 14.35, 3.49], [9.44, 13.63, 12.35], [4.75, 5.63, 3.22], [10.62, 11.86, 2.06], [11.14, 0.4, 9.41], [5.17, 0.6, 0.93], [0.14, 3.36, 4.08], [2.69, 7.78, 9.63], [11.1, 1.41, 14.27], [8.02, 8.13, 12.8], [4.62, 2.49, 1.53], [9.51, 6.7, 12.54], [5.09, 3.9, 0.15], [9.88, 1.07, 5.26], [12.47, 0.9, 12.9], [2.43, 7.77, 4.99], [1.74, 3.19, 13.74], [7.8, 0.48, 9.27], [11.14, 4.36, 3.94], [9.6, 14.24, 14.27], [7.54, 12.93, 3.68], [8.23, 6.23, 1.65], [4.49, 5.7, 7.08], [10.75, 8.43, 1.27], [10.61, 10.77, 3.82], [8.0, 10.59, 6.36], [6.35, 1.46, 12.13], [11.39, 4.78, 0.57], [5.94, 8.32, 5.61], [13.16, 5.53, 6.67], [0.89, 4.87, 0.2], [1.55, 11.53, 1.46], [14.12, 12.8, 4.51], [7.45, 9.57, 2.68], [12.92, 12.61, 7.69], [8.74, 9.96, 12.37], [6.65, 1.11, 6.15], [0.18, 0.53, 1.39], [2.68, 9.7, 12.35], [2.18, 13.05, 6.92], [12.19, 4.69, 13.05], [12.48, 9.4, 6.47], [5.37, 3.34, 9.09], [9.62, 2.85, 11.52]], "Se": [[13.17, 8.25, 9.67], [7.71, 4.25, 4.51], [14.03, 5.94, 13.08], [13.82, 1.65, 7.09], [3.64, 3.66, 12.78], [0.24, 9.53, 6.63], [13.73, 11.38, 1.03], [3.19, 2.44, 6.16], [2.74, 4.64, 3.25], [9.15, 12.36, 6.99], [2.29, 8.11, 1.29], [12.36, 11.7, 11.33], [3.59, 11.02, 4.76]]}}, "density": {"method": "The volume that VASP's r²SCAN+rVV10 gave after the learned potential's quench.", "known_error": "It was about 4% under the measured density in 32 chalcogenide glasses and films.", "g_per_cm3": 2.64}, "thermal_conductivity": {"method": "Calculated by the harmonic theory of Allen and Feldman, in r²SCAN+rVV10 without spin, by our plane-wave PAW DFT code. That relaxed the cell's atoms again at its volume, to 0.003 eV/Å, and found its force constants by perturbation theory, at 300 eV and Γ. They were interpolated to 4×4×4 wavevectors, with the long-ranged forces of the Born charges. A mode's diffusivity sums its couplings to the others by the heat flux, and we gave that sum's delta function a Gaussian's standard deviation of 0.6 meV, which is four spacings of the lower half of the modes. The modes have Bose–Einstein statistics, and the structure is frozen at every temperature. Anharmonicity, the long free paths of sound waves, any electrons' heat and a film's interfaces are left out.", "known_error": "It usually reads low, and it failed its check on changes. For about 35 chalcogenide glasses and films at room temperature, it gave a median of about 0.75 of the measured value, and 0.6 to 1.15 for eight in ten. Most bulk selenides read about 0.7, as did Ge₂Sb₂Te₅, the best-measured film, while one laboratory's films and two Te-rich glasses mostly read high. It followed the changes among bulk Ge–Ga–Se glasses, but among like tellurides it did worse than assuming none. Other temperatures are unchecked, and many such glasses soften or crystallise below 600 K.", "at_300_k_w_per_m_k": 0.141, "along_x_y_and_z_at_300_k_w_per_m_k": [0.161, 0.145, 0.116], "by_temperature_w_per_m_k": {"100 K": 0.116, "150 K": 0.129, "200 K": 0.135, "250 K": 0.139, "300 K": 0.141, "400 K": 0.143, "500 K": 0.144, "600 K": 0.145}}, "dielectric_response": {"method": "Perturbation theory in r²SCAN+rVV10 by our DFT code, on one shifted k-point, with the ions' part from the harmonic modes at Γ. One soft mode can dominate that part in a cell.", "known_error": "These weren't checked against measurements, and defect levels in a quenched cell's gap can inflate them. In 99 chalcogenide cells the electronic constant was a median 6% above that of a method in VASP, and the static one 9%.", "electronic_dielectric_constant": 4.28, "static_dielectric_constant": 5.26, "mean_born_charges_e": {"Ge": 2.34, "S": -0.71, "Se": -0.39}}, "run_times": ["r²SCAN+rVV10 relaxation, perturbation theory with a field and Allen–Feldman sums in our DFT code (100 atoms): 644 s on 16 vCPUs (AMD EPYC)."]}